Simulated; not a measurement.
{"formula": "Sr3Mg4In4", "space_group": "Immm", "property": "Bader charges", "method": {"name": "r²SCAN, with Bader's analysis of the density", "program": "our DFT code", "known_error": "In our tests on over 100 crystals, our DFT code's and VASP's mean charges of an element differed by 0.01 e in the median, and by about 0.3 e at most, in perchlorates, where our DFT code's match a calculation with all the electrons."}, "notes": ["Sites are numbered by element in the order of the structure's list, and are given only where an element's atoms differ by 0.05 e or more.", "A Bader charge is not an oxidation state: in a salt it's usually smaller, and in an alloy it also counts how the atoms share the space.", "Our own script averages the atoms' charges, and gives any maximum of the density on a bond between two like atoms of a non-metal or metalloid to those atoms.", "Electrons between the atoms, as in an electride, count as an atom's unless the density has a maximum there."], "values": {"mean_charges_e": {"Sr": 1.32, "Mg": 1.24, "In": -2.23}, "charges_of_unlike_sites_e": {"Sr1": 1.37, "Sr2": 1.3, "In1": -1.76, "In2": -2.7}, "mean_basin_volumes_Å3": {"Sr": 22.2, "Mg": 11.0, "In": 52.9}}, "structure": {"cell": {"a": 4.87, "b": 8.136, "c": 16.284}, "sites": [["Sr", "2a", 0, 0, 0], ["Sr", "4j", 0.5, 0, 0.3747], ["Mg", "8l", 0, 0.3096, 0.3272], ["In", "4h", 0, 0.1829, 0.5], ["In", "4i", 0, 0, 0.2193]], "relaxed_in": "r²SCAN", "starting_structure": "a calculated one from the Alexandria database"}, "ground_state": {"method": "r²SCAN", "program": "our DFT code", "energy_above_hull_meV_per_atom": 13, "magnetic_order": "none"}, "run_times": {"this_property": ["Our DFT code, r²SCAN single point with Bader charges (11 atoms, 288 k-points): 36 s on 4 vCPUs (AMD EPYC)."]}}